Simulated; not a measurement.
{"formula": "BeGeAs2", "space_group": "I-42d", "property": "Bader charges", "method": {"name": "r²SCAN, with Bader's analysis of the density", "program": "our DFT code", "known_error": "In our tests on over 100 crystals, our DFT code's and VASP's mean charges of an element differed by 0.01 e in the median, and by about 0.3 e at most, in perchlorates, where our DFT code's match a calculation with all the electrons."}, "notes": ["A Bader charge is not an oxidation state: in a salt it's usually smaller, and in an alloy it also counts how the atoms share the space.", "Our own script averages the atoms' charges, and gives any maximum of the density on a bond between two like atoms of a non-metal or metalloid to those atoms."], "values": {"mean_charges_e": {"Be": 1.57, "Ge": 0.51, "As": -1.04}, "mean_basin_volumes_Å3": {"Be": 2.6, "Ge": 18.7, "As": 28.9}}, "structure": {"cell": {"a": 5.399, "c": 10.85}, "sites": [["Be", "4a", 0, 0, 0], ["Ge", "4b", 0, 0, 0.5], ["As", "8d", 0.2217, 0.25, 0.125]], "relaxed_in": "r²SCAN", "starting_structure": "a calculated one from the Materials Project"}, "ground_state": {"method": "r²SCAN", "program": "our DFT code", "energy_above_hull_meV_per_atom": 0, "magnetic_order": "none"}, "notes_on_the_results": {"notes": ["The remaining notes are on the crystal's structure and ground state.", "At its size, the gap in r²SCAN is typically 20 to 40% too narrow, by our tests, and can be under half the real one."]}, "run_times": {"this_property": ["Our DFT code, r²SCAN single point with Bader charges (8 atoms, 245 k-points): 18 s on 4 vCPUs (AMD EPYC)."]}}